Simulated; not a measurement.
{"title": "the first reaction of Cl• near the Si–Si back bond of (*Si)₂SiCl₂, on Si(100)-(2×1), with one H on each dimer atom (after 1 HCl)", "sort": "an etchant's first reaction at a bond", "process": "chemical etching, by neutral molecules or atoms in a vacuum, with no ions, light or solvent", "equation": "the surface + Cl(g) → Cl (on its neighbour Si48), with none of the surface's bonds parted", "notation": "A star marks an atom that is bound to the rest of the solid, a dot a dangling bond, and (g) one molecule or atom in the gas.", "surface": "Si(100)-(2×1), with one H on each dimer atom. On the reacting Si atom, Cl took the place of H. The surface had already been through (*Si)₂(*SiH)SiCl + HCl(g) → (*Si)₂SiCl₂ + *SiH₂. Each earlier step gave the lowest such product that a search found, whatever its barrier.", "molecules": ["Cl, chlorine atom"], "method": {"slab": "The slab was cut from the bulk crystal, with 7 atomic layers and an H-capped back. The lowest 2 layers and their H are held. For this record DFT relaxed all but the 32 held atoms of the slab's 82 (Si₅₆H₂₄Cl₂), in a periodic cell of 10.87 by 10.87 Å at 90° (1.18 nm²) that is 25 Å high.", "dft": "Plane-wave PAW DFT, with a cutoff of 510 eV (around which the plane waves fade out), a 2×2 mesh of k-points shifted from Γ by 0.5 and 0.5 of a step, Gaussian smearing of 0.01 eV and a dipole correction. Each gas is one molecule in a box, at the same cutoff. Structures were converged on r²SCAN+rVV10's own forces, to 0.03 eV/Å unless a doubt says otherwise, by our optimiser, in which a learned potential only chooses the next point. Each energy is then a single point with a search for lower electronic states, magnetic ones included. The values in HSE06-D3(BJ), rev-vdW-DF2 and RPBE are such single points on r²SCAN+rVV10's structures, and not those methods' own minima or saddles. RPBE has no dispersion term, so can put a state that dispersion binds, as it does a large adsorbed molecule, far too high.", "search": "Paths were searched with the potential PET-MAD (PET-MAD-S 1.6, learned from r²SCAN without spin), with D3(BJ) added. From 3 choices of reacting atoms it relaxed 97 poses with the bonds half made, tried to climb from 4 of them to saddles, and drove the bonds from 26 other starts, and found 15 paths, repeats included. The choices were of these sorts: at the reacting atom; at its neighbour. 2 of the lowest paths were then tried in DFT. The record gives one that runs downhill from the gas if there is one, and otherwise the lowest, preferring those without side reactions. Each saddle has a negative curvature in DFT, and was followed down on both sides. A lower path, or another reaction altogether, may exist. Any barrier between the gas and the path's start wasn't searched for in DFT. Beside those counts, a second search from 23 new starts, with another learned potential, offered DFT one further path. The path that is given came from it. Paths that begin after some other reaction were refused.", "zero_point_terms": "They are harmonic, from the vibrations of 8 atoms at and around the reacting bonds, with all the others held.", "warnings": "The optimiser's points go through the program's interface for dynamics, which can warn of a trajectory's energy whenever the search jumps to an unrelated structure. A real change of electronic state at a given structure shows against its single point, and is then listed as a doubt."}, "known_errors": ["For five abstractions of H from silanes and germane by H or Br atoms in the gas, whose measured activation energies are 0.03 to 0.22 eV, r²SCAN+rVV10 and HSE06-D3(BJ) gave no barrier, and CCSD(T) on r²SCAN+rVV10's paths was 67% too low, so all missed our mark. The highest step of one atom's removal didn't predict the measured activation energies of eight whole etches of Si and SiO₂, and missed our mark. Three of those, all by halogens or their atoms, had a stage for which no path to a stable product was found, and the other five were off by 0.8 eV on average (about 80%).", "In a random 44 steps with a whole barrier, a harder search from another seed moved that by a mean 0.04 eV (3%), and lowered no highest saddle by over 0.05 eV, but in two it found only a barrier 0.3 or 0.5 eV (5 or 48%) higher. Of eight with a partial or stray path, it lowered one by 1.05 eV (75% of those barriers' mean). Of 11 with no barrier, it gave a saddle in one. ", "Energies are electronic ones, extrapolated to no smearing, with no zero-point, thermal or entropy terms and no spin–orbit coupling. They hold for this slab and coverage, and the slab's size wasn't varied for this case.", "A surface that earlier steps prepared may not be in its lowest form. ", "Only this bond was searched, so the etchant may react more easily at another. "], "doubts": ["Semilocal DFT spreads an unpaired electron too widely, which usually lowers a radical's barriers, and can remove them.", "Spin–orbit coupling is left out. It lowers a free halogen atom more than a bound one, so energies from the gas are too low, slightly for Cl and most for I.", "This is the flat monohydride, whereas a wafer that was last cleaned in HF is rougher and richer in H.", "Some of these results are doubtful; see the notes after them."], "reacting_bonds": {"mechanism_searched": "A search for the cleavage of just this bond found no path from the whole etchant and surface. So this one asked only for the radical's binding to either of its atoms, and the equation tells what followed. A further try then did find a path for that cleavage, which has a record of its own.", "how_the_search_began": "at its neighbour", "bonds_to_form": ["Si48–Cl83"]}, "outcome": "One saddle was found on the path. The etchant first binds elsewhere (Si45–Cl83), so the path starts from there.", "values": [{"quantity": "barrier, from where the etchant first binds", "definition": "The energy of the saddle less that of the path's start.", "eV": {"r²SCAN+rVV10": 0.1, "HSE06-D3(BJ)": 0.24, "rev-vdW-DF2": 0.02, "RPBE": 0.03}, "agreement": "The slab's 3 methods with dispersion span 0.22 eV.", "zero_point_term_to_add_eV": {"r²SCAN+rVV10": -0.02}}, {"quantity": "saddle's energy from the gas", "definition": "The energy of the saddle less that of the reactants apart. It's negative where the saddle lies below the gas's level.", "eV": {"r²SCAN+rVV10": -1.32, "HSE06-D3(BJ)": -1.07, "rev-vdW-DF2": -1.55, "RPBE": -0.89}, "agreement": "The slab's 3 methods with dispersion agree on the sign, and span 0.48 eV, or 36% of r²SCAN+rVV10's value. RPBE, without dispersion, has the same sign as r²SCAN+rVV10.", "zero_point_term_to_add_eV": {"r²SCAN+rVV10": 0.0}}, {"quantity": "reverse barrier, for a part of the step", "definition": "The energy of the saddle less that of the path's end.", "eV": {"r²SCAN+rVV10": 0.15, "HSE06-D3(BJ)": 0.31, "rev-vdW-DF2": 0.06, "RPBE": 0.1}, "agreement": "The slab's 3 methods with dispersion span 0.25 eV, or 167% of r²SCAN+rVV10's value.", "zero_point_term_to_add_eV": {"r²SCAN+rVV10": -0.01}}, {"quantity": "reaction energy", "definition": "The energy of the path's end less that of the reactants apart. It's negative where the step releases energy. The product is the minimum in which this path ends, and may not be the lowest.", "eV": {"r²SCAN+rVV10": -1.47, "HSE06-D3(BJ)": -1.39, "rev-vdW-DF2": -1.61, "RPBE": -0.99}, "agreement": "The slab's 3 methods with dispersion agree on the sign, and span 0.22 eV, or 15% of r²SCAN+rVV10's value. RPBE, without dispersion, has the same sign as r²SCAN+rVV10.", "zero_point_term_to_add_eV": {"r²SCAN+rVV10": 0.01}}], "notes": ["HSE06-D3(BJ)'s values are less sure, since the program warned of the path's end (dispersion reference change)."], "states": {"about": "All of these are r²SCAN+rVV10's, unless a key names another method. An atom's number is its place in the cell, and a bonded neighbour is any atom within about 1.3 times the sum of the covalent radii, which at a saddle can be a mere contact. Energies count from the surface before the step, with any arriving gas far away. An imaginary wavenumber is from DFT's curvature along a direction that the optimiser's model gave, so its size is a lower limit. Stiff vibrations are the harmonic ones above 1300 cm⁻¹, of the atoms around the reacting bonds alone. Bader's charges are left out where their basins were doubtful, and on a slab with covalent bonds between like atoms, where their signs can mislead. Löwdin's are on another scale, and are too positive by the electrons that their orbitals miss, as their mean shows. Atoms' moments are Hirshfeld's. A slab's gap and edges are those of the whole thin slab at its k-points, surface states and underside included, so they aren't the material's own. Those points omit Γ, so they can overstate even the slab's gap, and serve only to compare states. The dipole is the whole cell's, and is positive where its positive end is on top.", "in_order": [{"state": "the surface before the step", "is": "a minimum", "stiff_vibrations_per_cm": [2165], "bonded_neighbours_Å": {"Si48": "Si49 2.34, Si36 2.35, Si56 2.36, Si33 2.37"}, "loewdin_charges_e": {"Si48": -0.02, "mean of all atoms": 0.04}, "gap_eV": {"r²SCAN+rVV10": 1.72, "HSE06-D3(BJ)": 2.16}, "band_edges_from_the_vacuum_eV": {"r²SCAN+rVV10": {"highest_filled": -5.43, "lowest_empty": -3.71}, "HSE06-D3(BJ)": {"highest_filled": -5.68, "lowest_empty": -3.53}}, "dipole_e_Å": -0.09}, {"state": "the arriving gas", "is": "an atom of Cl", "bonded_neighbours_Å": {"Cl83": "none"}, "loewdin_charges_e": {"Cl83": 0.01, "mean of all atoms": 0.01}, "moments_muB": {"molecule": 1.0, "Cl83": 1.0}}, {"state": "the path's start", "is": "a minimum", "energy_eV": -1.42, "lengths_Å": {"Si48–Cl83": 3.05}, "stiff_vibrations_per_cm": [2186], "bonded_neighbours_Å": {"Si48": "Si56 2.37, Si49 2.37, Si36 2.39, Si33 2.39", "Cl83": "Si45 2.27"}, "loewdin_charges_e": {"Si48": 0.03, "Cl83": -0.29, "mean of all atoms": 0.04}, "moments_muB": {"cell": 1.0, "Si38": 0.28, "Si45": 0.12}, "gap_eV": {"r²SCAN+rVV10": 0.3, "HSE06-D3(BJ)": 0.64}, "dipole_e_Å": -0.24, "other_bonds_since_the_reactants": "Si45–Cl83 formed"}, {"state": "the saddle", "is": "a saddle", "energy_eV": -1.32, "lengths_Å": {"Si48–Cl83": 2.68}, "imaginary_wavenumber_per_cm": 113, "stiff_vibrations_per_cm": [2193], "bonded_neighbours_Å": {"Si48": "Si49 2.36, Si56 2.37, Si33 2.40, Si36 2.47, Cl83 2.68", "Cl83": "Si45 2.65, Si48 2.68"}, "loewdin_charges_e": {"Si48": 0.1, "Cl83": -0.36, "mean of all atoms": 0.04}, "gap_eV": {"r²SCAN+rVV10": 0.0, "HSE06-D3(BJ)": 0.0}, "dipole_e_Å": -0.34, "other_bonds_since_the_reactants": "Si45–Cl83 formed"}, {"state": "the path's end", "is": "a minimum", "energy_eV": -1.47, "lengths_Å": {"Si48–Cl83": 2.24}, "stiff_vibrations_per_cm": [2185], "bonded_neighbours_Å": {"Si48": "Cl83 2.24, Si49 2.37, Si56 2.39, Si33 2.42, Si36 2.83", "Cl83": "Si48 2.24"}, "loewdin_charges_e": {"Si48": 0.2, "Cl83": -0.29, "mean of all atoms": 0.04}, "moments_muB": {"cell": 1.0, "Si36": 0.29, "Si48": 0.11}, "gap_eV": {"r²SCAN+rVV10": 0.3, "HSE06-D3(BJ)": 0.62}, "dipole_e_Å": -0.24}]}, "structures": {"about": "Positions in Å of the reacting groups and the atoms that hold them, with the vacuum along +z. The minima and saddles are r²SCAN+rVV10's. The slab is periodic in its plane, so two bonded atoms may be printed a cell apart.", "the path's start": "Si33 -0.06 5.47 12.47; Si36 2.76 2.79 12.33; Si45 -1.38 6.68 14.14; Si48 1.36 4.06 13.79; Si49 2.77 5.52 15.01; Si56 0.53 2.19 14.98; Cl83 -0.67 5.23 15.75", "the saddle": "Si33 -0.04 5.46 12.45; Si36 2.73 2.80 12.37; Si45 -1.46 6.80 13.89; Si48 1.27 4.07 13.91; Si49 2.76 5.51 15.05; Si56 0.55 2.11 15.02; Cl83 -0.63 4.93 15.59", "the path's end": "Si33 -0.04 5.44 12.48; Si36 2.72 2.79 12.39; Si45 -1.49 6.89 13.72; Si48 1.08 4.20 14.23; Si49 2.81 5.56 15.12; Si56 0.58 2.01 15.05; Cl83 -0.37 4.84 15.80"}, "notes_on_the_results": {"doubts": ["One of the potential's lowest adsorbed complexes reacted as DFT relaxed it, by this step or another, so there may be a way with no barrier.", "In the saddle the total moment doesn't fit the number of electrons, since levels are partly filled over the k-points. That is no true spin state of one reacting site.", "The single point of the path's start has a force of 0.36 eV/Å, where the run that made its structure had 0.02.", "The program warned of the electronic state or energy of the path's start (changed spin).", "The single point of the path's end has a force of 0.33 eV/Å, where the run that made its structure had 0.02.", "The program warned of the electronic state or energy of the path's end (changed spin)."]}, "run_times": ["r²SCAN+rVV10 relaxation, with the learned potential PET-MAD choosing the steps, 13 runs (80 to 83 atoms): 39 to 917 s each on 16 vCPUs (AMD EPYC, Intel Xeon).", "r²SCAN+rVV10 single point, with a search for lower electronic states, 18 runs (80 to 83 atoms): 43 to 655 s each on 16 vCPUs (AMD EPYC, Intel Xeon).", "search for the lowest product with the learned potential PET-MAD and D3(BJ), 2 runs (82 to 83 atoms): 184 to 230 s each on 16 vCPUs (AMD EPYC).", "r²SCAN+rVV10 relaxation of a molecule in the DFT code, with the learned potential PET-MAD choosing the steps, 2 runs (1 to 2 atoms): 11 to 75 s each on 8 vCPUs (AMD EPYC).", "r²SCAN+rVV10 single point of a molecule in the DFT code, with a search for lower electronic states, 2 runs (1 to 2 atoms): 14 to 127 s each on 8 vCPUs (AMD EPYC).", "relaxations with the learned potential PET-MAD and D3(BJ) (82 atoms): 157 s on 8 vCPUs (AMD EPYC).", "search for the step's paths with the learned potential PET-MAD and D3(BJ), 2 runs (83 atoms): 1,582 to 2,818 s each on 16 vCPUs (AMD EPYC).", "starts for a second search with the learned potential PET-MAD and D3(BJ), 2 runs (83 atoms): 87 to 206 s each on 8 vCPUs (AMD EPYC, Intel Xeon).", "searches for saddles and their ends with a learned potential, and not DFT, 2 runs (83 atoms): 17 to 58 s each on one shared H100.", "r²SCAN+rVV10 search for saddles and their ends in the DFT code, with the learned potential PET-MAD choosing the steps, 3 runs (83 atoms): 388 to 1,087 s each on 16 vCPUs (AMD EPYC).", "rev-vdW-DF2 single point of a molecule in the DFT code, with a search for lower electronic states (1 atoms): 102 s on 8 vCPUs (AMD EPYC).", "RPBE single point of a molecule in the DFT code, with a search for lower electronic states (1 atoms): 35 s on 8 vCPUs (AMD EPYC).", "HSE06-D3(BJ) single point of a molecule in the DFT code, with a search for lower electronic states (1 atoms): 33 s on 8 vCPUs (AMD EPYC).", "rev-vdW-DF2 single point, with a search for lower electronic states, 3 runs (82 to 83 atoms): 44 to 89 s each on 16 vCPUs (AMD EPYC).", "RPBE single point, with a search for lower electronic states, 3 runs (82 to 83 atoms): 27 to 54 s each on 16 vCPUs (AMD EPYC).", "HSE06-D3(BJ) single point, with a search for lower electronic states, 3 runs (82 to 83 atoms): 13 to 15 s each on one H200.", "r²SCAN+rVV10 force constants by finite differences in the DFT code, 8 runs (82 to 83 atoms): 553 to 1,431 s each on 16 vCPUs (AMD EPYC 9755, Intel Xeon 6975P-C, Intel Xeon Platinum 8375C).", "r²SCAN+rVV10 force constants by finite differences in the DFT code (1 atoms): 80 s on 8 vCPUs (AMD EPYC).", "single points on a second search's paths with the learned potential PET-MAD and D3(BJ) (83 atoms): 22 s on 4 vCPUs (Intel Xeon).", "rev-vdW-DF2 single points on 3 structures in the DFT code, with a search for lower electronic states (83 atoms): 629 s on 16 vCPUs (Intel Xeon).", "RPBE single points on 3 structures in the DFT code, with a search for lower electronic states (83 atoms): 125 s on 16 vCPUs (AMD EPYC).", "HSE06-D3(BJ) single points on 3 structures in the DFT code, with a search for lower electronic states (83 atoms): 46 s on one H200.", "search for open lines to the bond with the learned potential PET-MAD and D3(BJ) (83 atoms): 742 s on 16 vCPUs (AMD EPYC).", "r²SCAN+rVV10 search for a direct attack in the DFT code, with the learned potential PET-MAD choosing the steps, 5 runs (83 atoms): 936 to 6,057 s each on 16 vCPUs (AMD EPYC, Intel Xeon).", "first guesses at the step's saddles with the learned potential PET-MAD and D3(BJ) (83 atoms): 154 s on 16 vCPUs (Intel Xeon).", "relaxations with a learned potential, and not DFT (83 atoms): 17 s on one shared H100.", "checks of the proposed structures with the learned potential PET-MAD and D3(BJ) (83 atoms): 22 s on 8 vCPUs (AMD EPYC).", "search for an intact product with the learned potential PET-MAD and D3(BJ) (83 atoms): 401 s on 16 vCPUs (AMD EPYC).", "rev-vdW-DF2 single points on 2 structures in the DFT code, with a search for lower electronic states (83 atoms): 300 s on 16 vCPUs (Intel Xeon).", "RPBE single points on 2 structures in the DFT code, with a search for lower electronic states (83 atoms): 133 s on 16 vCPUs (Intel Xeon).", "HSE06-D3(BJ) single points on 2 structures in the DFT code, with a search for lower electronic states (83 atoms): 540 s on 16 vCPUs (AMD EPYC).", "single points of a molecule or a capped cluster in HSE06-D3(BJ), ωB97M-V, r²SCAN+rVV10, in a triple-zeta basis, in the DFT code, 3 runs (1 to 21 atoms): 4 to 66 s each on 8 vCPUs (AMD EPYC, Intel Xeon).", "CCSD(T) of a molecule or a capped cluster in a triple-zeta basis, with MP2 in a quadruple-zeta one, in the DFT code (20 atoms): 243 s on 16 vCPUs (Intel Xeon).", "CCSD(T) of a molecule or a capped cluster in a triple-zeta basis, with MP2 in a quadruple-zeta one, in the DFT code (1 atoms): 3 s on 8 vCPUs (AMD EPYC).", "CCSD(T) of a molecule or a capped cluster in a triple-zeta basis, with MP2 in a quadruple-zeta one, in the DFT code (21 atoms): 322 s on 32 vCPUs (AMD EPYC 9755)."]}